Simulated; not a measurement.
{"material": "Nb₃Ga₂ on SiGe(110)", "family": "metallic compounds on silicon and germanium", "design": {"semiconductor": "SiGe", "face": "(110)", "contact": "Nb3Ga2"}, "name": "Nb₃Ga₂ on SiGe(110)", "semiconductor": "SiGe", "semiconductor_face": "(110)", "contact": "Nb3Ga2", "contact_structure": "relaxed from COD 1523839", "contact_space_group": "P4/mbm", "spin": "none, so any magnetic order is left out", "terminating_element": null, "segregated_element": null, "method": "Periodic cells of alternating semiconductor and contact, each with two interfaces and its own orientation of the contact, which takes the strain. The learned potential PET-MAD chose each cell's endings and arrangement. Our DFT code then relaxed all but the semiconductor's middle in r²SCAN (PAW, 480 eV). A barrier joins r²SCAN's Fermi level to the bulk's HSE06 band edges through the electrostatic potential in that middle, with spin–orbit coupling in the valence edge. It and the interface energy are means of the cell's two interfaces. The interface energy is against the bulk semiconductor and the strained contact, whose strain energy is the learned potential's, at the chemical potentials given, and against the pure element for any added atoms. A relaxation has settled once its forces are under 0.12 eV/Å and the next step promises under 0.03 eV, or once they are under 0.35 eV/Å and two steps have gained under 0.03 eV.", "check_against_measurements": {"summary": "This method failed its comparison with measurements on such contacts. Against published barriers of 12 compound contacts on Si and Ge, half of them sputtered nitrides and most with one reading, it was 0.30 eV off (root mean square). The difference between two contacts was 0.36 eV off, which is worse than the 0.26 eV of predicting none, and had the right sign in only 7 of 18 pairs that differ by 0.2 eV or more. Three of the nitrides, including the worst miss, had an amorphous layer at the interface, which the calculation lacks, but it fails without them too. SiGe and interface energies are unchecked. So these values are this method's, and aren't known to be a real contact's.", "properties": {}}, "notes": ["with one cell, the barrier is that of the arrangement found, and another search could give a different one", "every interface is clean and at 0 K; the search lets the outer 3 to 4 Å of each crystal mix, which for a reactive metal can take up most or all of the contact, as that may be only 11 Å thick", "the search is short and can miss the lowest arrangement, and the barriers have no image lowering or band bending", "the k-mesh is shifted to leave out the zone's centre, so states at a band's very edge aren't sampled; a negative barrier means that the Fermi level lies in the band, and its size is rough", "VASP supplied the band edges' small steps from the k-mesh to the true extrema, and the spin–orbit shift", "SiGe is an ordered crystal, which stands for the alloy with equal parts"], "electron_barrier_eV": 0.57, "hole_barrier_eV": 0.47, "hse06_band_gap_eV": 1.03, "interface_energy_J_per_m2": 0.98, "values_are": "means over the cells", "cells_without_a_result": 0, "barrier_standard_error_eV": 0.14, "barrier_standard_error_is": "from the 0.14 eV by which such a contact's cells usually scatter", "chemical_potentials_against_the_elements_eV": {"Si": 0.01, "Ge": 0.01, "Nb": -0.37, "Ga": -0.56}, "cells": [{"contact_face": "(110)", "contact_strains_percent": [-1.7, -3.3], "area_angstrom2": 65.2, "formula": "Ga21Ge39Nb36Si41", "electron_barrier_eV": 0.57, "hole_barrier_eV": 0.47, "interface_energy_J_per_m2": 0.98, "k_mesh": [4, 4, 1], "largest_force_eV_per_angstrom": 0.117, "relaxation_settled": true, "thickest_mixed_layer_angstrom": 0.8, "contact_atoms": 57, "contact_atoms_over_3.6_angstrom_from_the_semiconductors": 35, "structure_from_the_learned_potential": {"lattice_angstrom": [[3.921, 5.545, 0.0], [-7.841, 5.545, 0.0], [-4.92, 0.04, 40.09]], "species": ["Nb", "Nb", "Nb", "Nb", "Nb", "Nb", "Nb", "Nb", "Ga", "Ga", "Si", "Nb", "Ga", "Nb", "Nb", "Nb", "Ga", "Ga", "Si", "Ge", "Si", "Si", "Ge", "Ge", "Ge", "Si", "Ge", "Si", "Ge", "Si", "Si", "Si", "Si", "Ge", "Ge", "Ge", "Si", "Si", "Si", "Ge", "Ge", "Ge", "Si", "Si", "Si", "Ge", "Ge", "Ge", "Si", "Si", "Si", "Ge", "Ge", "Ge", "Si", "Si", "Si", "Ge", "Ge", "Ge", "Si", "Si", "Si", "Ge", "Ge", "Ge", "Si", "Si", "Si", "Ge", "Ge", "Ge", "Si", "Si", "Si", "Ge", "Ge", "Ge", "Ge", "Ge", "Si", "Ge", "Si", "Si", "Ge", "Si", "Si", "Ge", "Ge", "Si", "Ge", "Nb", "Ge", "Si", "Si", "Si", "Ge", "Si", "Nb", "Nb", "Nb", "Nb", "Nb", "Nb", "Nb", "Ga", "Ga", "Nb", "Nb", "Ga", "Ga", "Ga", "Ga", "Nb", "Nb", "Ga", "Ga", "Nb", "Nb", "Nb", "Nb", "Nb", "Nb", "Nb", "Nb", "Ga", "Ga", "Ga", "Ga", "Ga", "Ga", "Nb", "Nb", "Nb", "Nb", "Ga", "Ga"], "cartesian_positions_angstrom": [[0.951, 6.167, -17.032], [-1.006, 3.397, -16.976], [1.916, 3.401, -16.297], [-3.928, 3.387, -16.275], [-0.031, 0.606, -16.27], [-1.977, 6.183, -16.252], [-2.994, 8.947, -15.562], [-4.946, 6.189, -15.572], [-2.011, 1.952, -15.034], [0.017, 4.831, -15.03], [-4.956, 8.192, -13.95], [0.299, 2.513, -13.875], [-4.893, 4.173, -13.869], [-2.262, 4.268, -13.854], [2.337, 5.178, -13.819], [-0.396, 7.127, -13.796], [-6.869, 5.54, -13.708], [-2.997, 6.806, -13.676], [-1.923, 1.952, -12.42], [-0.064, 4.806, -12.237], [1.812, 3.066, -11.813], [-1.974, 8.172, -11.734], [-3.687, 3.839, -11.658], [-3.838, 9.802, -11.635], [1.956, 6.956, -9.942], [0.019, 5.52, -9.871], [-5.852, 7.016, -9.86], [-3.943, 5.5, -9.817], [-1.967, 6.851, -9.732], [0.023, 0.098, -9.71], [-1.974, 2.769, -7.937], [-1.974, 8.291, -7.818], [-5.843, 8.338, -7.851], [0.009, 4.139, -7.898], [-3.892, 9.736, -7.801], [-3.947, 4.149, -7.835], [-3.925, 5.538, -5.879], [-7.84, 5.571, -5.857], [0.009, 5.529, -5.913], [-1.957, 6.911, -5.865], [-5.87, 6.943, -5.887], [1.957, 6.951, -5.923], [-1.96, 8.317, -3.921], [-5.881, 8.317, -3.921], [-1.96, 2.772, -3.921], [-3.921, 4.158, -3.921], [-3.921, 9.703, -3.921], [0.0, 4.158, -3.921], [-3.921, 5.545, -1.96], [0.0, 0.0, -1.96], [0.0, 5.545, -1.96], [-1.96, 6.931, -1.96], [-5.881, 6.931, -1.96], [1.96, 6.931, -1.96], [-1.96, 8.317, 0.0], [-5.881, 8.317, 0.0], [-1.96, 2.772, 0.0], [-3.921, 4.158, 0.0], [-3.921, 9.703, 0.0], [0.0, 4.158, 0.0], [-3.921, 5.545, 1.96], [-7.841, 5.545, 1.96], [0.0, 5.545, 1.96], [-1.96, 6.931, 1.96], [-5.881, 6.931, 1.96], [1.96, 6.931, 1.96], [-1.96, 8.317, 3.921], [1.96, 2.772, 3.921], [-1.96, 2.772, 3.921], [-3.921, 4.158, 3.921], [-3.921, 9.703, 3.921], [0.0, 4.158, 3.921], [-3.921, 5.53, 5.885], [-7.841, 5.558, 5.872], [-0.014, 5.547, 5.896], [-1.968, 6.924, 5.875], [-5.878, 6.936, 5.886], [1.952, 6.932, 5.902], [-3.893, 9.692, 7.804], [-3.919, 4.141, 7.844], [1.96, 2.823, 7.822], [-0.042, 4.126, 7.851], [-1.955, 8.311, 7.828], [-1.977, 2.708, 7.921], [-5.942, 7.013, 9.746], [-4.009, 5.572, 9.777], [-3.825, 10.997, 9.792], [-2.058, 6.964, 9.796], [2.051, 6.825, 9.896], [-0.317, 5.289, 9.936], [-4.332, 4.124, 11.632], [0.202, 7.08, 11.741], [-3.096, 10.139, 11.945], [-1.213, 4.446, 12.011], [1.598, 2.278, 12.038], [-2.407, 7.758, 12.137], [1.314, 4.836, 12.452], [-1.115, 1.954, 12.455], [-4.132, 6.213, 13.343], [-2.958, 3.448, 13.818], [-4.825, 9.011, 13.837], [-1.071, 6.177, 13.915], [-7.015, 6.302, 13.936], [-0.052, 3.444, 14.442], [1.924, 6.247, 14.58], [-5.148, 4.571, 15.027], [-2.844, 7.792, 15.067], [-2.68, 5.293, 16.251], [-5.275, 7.127, 16.307], [1.877, 4.084, 16.296], [-1.976, 2.806, 16.322], [-0.078, 5.461, 16.342], [-0.026, 1.428, 16.378], [-0.579, 7.966, 16.495], [-3.449, 9.999, 16.504], [-4.947, 4.819, 17.575], [-2.989, 7.588, 17.59], [-0.049, 3.447, 18.146], [1.904, 6.212, 18.069], [-6.896, 6.212, 18.843], [-4.955, 8.981, 18.825], [-2.982, 3.442, 18.83], [-1.03, 6.204, 18.836], [-3.969, 6.205, 19.562], [-2.007, 8.982, 19.557], [-1.04, 2.03, 20.079], [0.951, 4.843, 20.085], [-3.974, 4.124, 21.313], [-2.002, 6.908, 21.326], [-5.934, 5.51, 21.334], [-3.961, 8.294, 21.317], [1.321, 2.47, 21.312], [3.278, 5.244, 21.35], [-1.412, 4.401, 21.309], [0.551, 7.171, 21.348], [-1.013, 2.057, 22.558], [0.93, 4.809, 22.567]]}, "structure_relaxed_in_r2scan": {"lattice_angstrom": [[3.921, 5.545, 0.0], [-7.841, 5.545, 0.0], [-4.918, 0.039, 40.066]], "species": ["Nb", "Nb", "Nb", "Nb", "Nb", "Nb", "Nb", "Nb", "Ga", "Ga", "Si", "Nb", "Ga", "Nb", "Nb", "Nb", "Ga", "Ga", "Si", "Ge", "Si", "Si", "Ge", "Ge", "Ge", "Si", "Ge", "Si", "Ge", "Si", "Si", "Si", "Si", "Ge", "Ge", "Ge", "Si", "Si", "Si", "Ge", "Ge", "Ge", "Si", "Si", "Si", "Ge", "Ge", "Ge", "Si", "Si", "Si", "Ge", "Ge", "Ge", "Si", "Si", "Si", "Ge", "Ge", "Ge", "Si", "Si", "Si", "Ge", "Ge", "Ge", "Si", "Si", "Si", "Ge", "Ge", "Ge", "Si", "Si", "Si", "Ge", "Ge", "Ge", "Ge", "Ge", "Si", "Ge", "Si", "Si", "Ge", "Si", "Si", "Ge", "Ge", "Si", "Ge", "Nb", "Ge", "Si", "Si", "Si", "Ge", "Si", "Nb", "Nb", "Nb", "Nb", "Nb", "Nb", "Nb", "Ga", "Ga", "Nb", "Nb", "Ga", "Ga", "Ga", "Ga", "Nb", "Nb", "Ga", "Ga", "Nb", "Nb", "Nb", "Nb", "Nb", "Nb", "Nb", "Nb", "Ga", "Ga", "Ga", "Ga", "Ga", "Ga", "Nb", "Nb", "Nb", "Nb", "Ga", "Ga"], "cartesian_positions_angstrom": [[0.954, 6.179, -17.029], [-1.013, 3.398, -16.953], [1.894, 3.41, -16.284], [-3.908, 3.381, -16.272], [-0.046, 0.604, -16.263], [-1.984, 6.198, -16.237], [-2.997, 8.956, -15.507], [-4.963, 6.205, -15.558], [-2.007, 1.938, -15.012], [0.002, 4.865, -15.026], [-4.968, 8.183, -13.951], [0.286, 2.542, -13.839], [-4.886, 4.207, -13.873], [-2.262, 4.251, -13.827], [2.325, 5.165, -13.758], [-0.394, 7.164, -13.733], [-6.869, 5.561, -13.698], [-3.004, 6.818, -13.675], [-1.926, 1.96, -12.38], [-0.08, 4.825, -12.239], [1.82, 3.023, -11.813], [-2.004, 8.138, -11.715], [-3.702, 3.842, -11.658], [-3.796, 9.816, -11.654], [1.954, 6.96, -9.93], [0.018, 5.516, -9.874], [-5.84, 7.028, -9.832], [-3.954, 5.475, -9.782], [-1.98, 6.834, -9.725], [0.032, 0.102, -9.718], [-1.968, 2.773, -7.921], [-1.982, 8.278, -7.809], [-5.836, 8.348, -7.831], [0.011, 4.139, -7.898], [-3.884, 9.739, -7.806], [-3.951, 4.126, -7.816], [-3.927, 5.534, -5.873], [-7.836, 5.567, -5.86], [0.007, 5.528, -5.913], [-1.96, 6.908, -5.861], [-5.869, 6.941, -5.881], [1.958, 6.946, -5.92], [-1.96, 8.317, -3.921], [-5.881, 8.317, -3.921], [-1.96, 2.772, -3.921], [-3.921, 4.158, -3.921], [-3.921, 9.703, -3.921], [0.0, 4.158, -3.921], [-3.921, 5.545, -1.96], [0.0, 0.0, -1.96], [0.0, 5.545, -1.96], [-1.96, 6.931, -1.96], [-5.881, 6.931, -1.96], [1.96, 6.931, -1.96], [-1.96, 8.317, 0.0], [-5.881, 8.317, 0.0], [-1.96, 2.772, 0.0], [-3.921, 4.158, 0.0], [-3.921, 9.703, 0.0], [0.0, 4.158, 0.0], [-3.921, 5.545, 1.96], [-7.841, 5.545, 1.96], [0.0, 5.545, 1.96], [-1.96, 6.931, 1.96], [-5.881, 6.931, 1.96], [1.96, 6.931, 1.96], [-1.96, 8.317, 3.921], [1.96, 2.772, 3.921], [-1.96, 2.772, 3.921], [-3.921, 4.158, 3.921], [-3.921, 9.703, 3.921], [0.0, 4.158, 3.921], [-3.921, 5.521, 5.888], [-7.845, 5.557, 5.872], [-0.008, 5.557, 5.884], [-1.968, 6.916, 5.863], [-5.878, 6.931, 5.882], [1.955, 6.941, 5.904], [-3.892, 9.683, 7.788], [-3.93, 4.137, 7.857], [1.962, 2.819, 7.81], [-0.027, 4.143, 7.831], [-1.961, 8.294, 7.806], [-1.957, 2.727, 7.918], [-5.975, 7.035, 9.757], [-4.057, 5.572, 9.787], [-3.815, 10.973, 9.777], [-2.086, 6.957, 9.776], [2.121, 6.846, 9.912], [-0.35, 5.279, 9.934], [-4.421, 4.102, 11.662], [0.194, 7.069, 11.71], [-3.135, 10.119, 11.935], [-1.186, 4.452, 12.031], [1.552, 2.285, 12.058], [-2.373, 7.774, 12.066], [1.304, 4.838, 12.469], [-1.089, 1.905, 12.395], [-4.097, 6.227, 13.332], [-2.92, 3.447, 13.795], [-4.854, 8.984, 13.861], [-1.046, 6.199, 13.915], [-6.993, 6.26, 13.935], [-0.034, 3.446, 14.426], [1.912, 6.26, 14.589], [-5.119, 4.551, 14.987], [-2.832, 7.798, 15.05], [-2.687, 5.318, 16.238], [-5.259, 7.124, 16.265], [1.884, 4.085, 16.308], [-1.966, 2.827, 16.319], [-0.081, 5.457, 16.344], [-0.02, 1.427, 16.375], [-0.574, 7.973, 16.468], [-3.425, 9.995, 16.445], [-4.937, 4.835, 17.569], [-2.992, 7.593, 17.587], [-0.037, 3.445, 18.143], [1.906, 6.222, 18.06], [-6.904, 6.212, 18.845], [-4.957, 8.983, 18.827], [-2.976, 3.446, 18.832], [-1.027, 6.209, 18.84], [-3.97, 6.215, 19.581], [-2.006, 8.987, 19.547], [-1.041, 2.033, 20.074], [0.954, 4.851, 20.079], [-3.976, 4.122, 21.301], [-1.997, 6.919, 21.316], [-5.939, 5.51, 21.329], [-3.958, 8.308, 21.301], [1.325, 2.473, 21.288], [3.272, 5.26, 21.351], [-1.414, 4.412, 21.281], [0.555, 7.171, 21.345], [-1.01, 2.082, 22.558], [0.926, 4.799, 22.569]]}}], "notes_on_the_results": {"notes": ["the chemical potentials given are in the middle of the range that the two crystals allow; the search could add or remove atoms at those, as if from a reservoir, and the interface energy includes what that gained; had the two crystals been their only source, with pure elements left over, the same cells would give about 1.2 J/m², or less if those elements reacted in turn"]}, "run_times": ["structure search with the learned potential PET-MAD (137 atoms): 676 s on 16 vCPUs (AMD EPYC).", "r²SCAN relaxation in our DFT code (137 atoms): 114 s on 16 vCPUs (AMD EPYC).", "r²SCAN single point in our DFT code (137 atoms): 661 s on 16 vCPUs (AMD EPYC)."]}